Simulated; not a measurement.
{"material": "amorphous Al₄₅Mg₂₉Hf₁₄Si₁₂ oxide", "family": "amorphous high-κ oxides", "design": {"base": "Al", "second": "Hf", "second_percent": 14, "third": "Si", "third_percent": 12, "fourth": "Mg", "fourth_percent": 29, "nitrogen": 0}, "nominal_atomic_percent": {"Al": 18.11, "Hf": 5.63, "Mg": 11.67, "O": 59.76, "Si": 4.83}, "method": "One cell of this glass, which learned potentials quenched from the melt and DFT then relaxed. One cell's values scatter about the glass's. Springs kept the hot anions from pairing. So fast a quench leaves more disorder than a real glass has, and the composition may really crystallise or unmix. VASP then calculated the cells in r²SCAN+rVV10 at one k-point, without spin. A cell counts as relaxed if no force is over 0.15 eV/Å. A learned potential proposes how the ions follow a strain or a field, and directions in which it slides are pinned. That can leave one cell's modulus a fifth too high. The moduli are Voigt's averages, an upper bound. Neighbours are counted within 1.32 times the cation's usual distance to its three nearest anions, and their means are over the cations. The mean bond length averages each kind of bond's median. The formation energy is from the elements' crystals and molecules, whose runs had their own cutoff and k-meshes, with no correction. The electrons' responses are plain r²SCAN's. The spectrum is of independent electrons on a finer mesh, with the empty bands raised by HSE06's shift. Tauc's line is fitted where α is 30,000 to 200,000 per cm, and no gap is given where it ends well below the cells' lowest transitions. The index is at 633 nm, from ε∞ in a finite field, with that spectrum's dispersion.", "check_against_measurements": {"summary": "Against measurements on dense films and bulk glasses of oxides and oxynitrides, this method's mean error, and its root-mean-square error in a change, were: density 1% low and 5% (45 cases); Young's modulus 18% low and 21% (29 cases); index 1% high and 3% (34 cases); dielectric constant κ 3% low and 37% (76 cases); Tauc gap 13% low and 23% (31 cases, and 1 with no value). Over amorphous materials of all sorts, they were 1% high and 2% for 50 bond lengths, and 1% high and 13% for 53 coordination numbers. No formation energy or thermal conductivity was compared.", "properties": {"density": {"bar": "met", "least_change_taken_as_resolved": "12%"}, "Young's modulus": {"bar": "missed, with an error in a change of 21% (23% among films), against a bar of 11% and 64% for predicting no change", "least_change_taken_as_resolved": "26%"}, "refractive index": {"bar": "missed, with an error in a change of 4.1% among films, against a bar of 3.5% and 19% for predicting no change", "least_change_taken_as_resolved": "7%"}, "dielectric constant κ": {"bar": "missed, with an error in a change of 37% (45% among films), against a bar of 15% and 90% for predicting no change", "least_change_taken_as_resolved": "57%"}, "Tauc gap": {"bar": "missed, with an error in a change of 23%, against a bar of 9% and 39% for predicting no change", "least_change_taken_as_resolved": "26%"}, "mean bond length": {"bar": "missed, with an error in a change of 2.7% among films, against a bar of 2% and 22% for predicting no change", "least_change_taken_as_resolved": "4%"}, "mean coordination number": {"bar": "missed, with an error in a change of 13% (15% among films), against a bar of 10% and 69% for predicting no change", "least_change_taken_as_resolved": "17%"}}}, "atoms_in_the_cell": {"Al": 18, "Hf": 6, "Mg": 11, "O": 60, "Si": 5}, "density_g_per_cm3": 4.32, "youngs_modulus_gpa": 129.116, "mean_coordination": 4.8, "mean_bond_length_angstrom": 1.906, "formation_energy_ev_per_atom": -3.212, "static_dielectric_constant": 9.523, "refractive_index": 1.738, "tauc_gap_ev": 5.787, "bulk_modulus_gpa": 94.39, "shear_modulus_gpa": 50.753, "electronic_dielectric_constant": 2.966, "hse06_gap_between_levels_at_gamma_ev": 5.436, "failures": [], "structure_from_the_learned_potential": {"cubic_cell_side_angstrom": 10.405, "positions_angstrom": {"Al": [[5.223, 5.683, 9.453], [1.729, 0.709, 3.287], [0.3, 5.583, 4.096], [7.851, 1.847, 6.639], [1.441, 8.932, 9.11], [4.177, 8.479, 9.585], [9.784, 0.214, 8.225], [9.625, 2.373, 0.298], [10.342, 5.339, 8.184], [6.284, 4.838, 1.849], [7.613, 9.596, 2.367], [9.592, 5.221, 1.076], [4.43, 3.166, 6.648], [3.047, 6.483, 0.487], [6.542, 9.939, 5.121], [8.28, 6.707, 8.979], [5.747, 0.987, 8.084], [7.594, 3.856, 8.851]], "Hf": [[3.012, 5.546, 7.51], [0.136, 7.73, 6.02], [3.654, 0.724, 0.471], [1.253, 2.948, 5.341], [4.382, 2.244, 3.382], [3.392, 5.755, 3.814]], "Mg": [[1.851, 3.512, 1.998], [8.636, 7.093, 2.775], [4.904, 7.764, 6.617], [9.491, 0.406, 4.749], [1.358, 8.191, 3.124], [8.6, 5.244, 6.058], [5.036, 7.86, 2.044], [2.853, 0.297, 7.131], [6.582, 1.894, 0.715], [4.18, 3.35, 9.68], [6.225, 6.948, 4.324]], "O": [[1.23, 6.47, 7.448], [6.845, 2.547, 7.922], [7.018, 10.231, 0.805], [0.124, 3.697, 1.012], [4.008, 6.142, 5.809], [3.261, 5.14, 9.8], [4.302, 1.56, 7.252], [5.158, 1.586, 9.728], [3.741, 3.962, 2.688], [7.686, 8.052, 9.824], [6.512, 3.372, 2.935], [5.616, 4.303, 0.299], [1.228, 4.109, 8.378], [1.131, 9.875, 1.978], [2.51, 9.659, 3.868], [9.475, 0.985, 1.305], [4.411, 7.043, 8.305], [4.141, 9.286, 0.857], [10.332, 4.446, 5.501], [6.479, 8.295, 5.686], [4.707, 4.295, 8.007], [7.932, 5.489, 1.673], [6.975, 5.208, 4.974], [1.511, 6.843, 4.647], [9.184, 8.871, 1.888], [3.629, 9.19, 6.194], [4.319, 7.893, 3.94], [10.386, 1.78, 9.172], [5.303, 5.905, 2.878], [2.821, 1.77, 4.542], [6.876, 8.079, 2.786], [1.616, 4.395, 3.736], [2.564, 1.64, 1.993], [5.695, 9.568, 8.907], [9.672, 5.897, 9.815], [2.871, 3.916, 6.221], [5.319, 3.124, 5.114], [2.523, 2.24, 9.712], [2.305, 7.671, 9.885], [6.659, 0.536, 6.542], [0.538, 9.284, 7.601], [2.961, 9.906, 9.007], [1.525, 1.783, 7.164], [8.963, 4.207, 7.804], [0.034, 9.149, 4.731], [5.024, 0.035, 4.285], [10.353, 6.14, 2.388], [7.943, 2.821, 5.199], [7.75, 0.036, 3.91], [9.359, 0.983, 6.664], [4.819, 6.997, 0.274], [0.392, 1.623, 4.022], [9.303, 6.66, 4.714], [8.131, 0.095, 8.866], [6.945, 5.556, 8.886], [5.07, 1.351, 1.791], [9.131, 6.769, 7.416], [0.08, 9.632, 9.992], [8.047, 3.007, 10.35], [2.667, 6.716, 2.159]], "Si": [[7.158, 9.54, 9.719], [1.359, 2.516, 8.609], [3.874, 9.313, 4.594], [10.167, 9.942, 1.16], [6.771, 3.682, 4.53]]}}, "structure_relaxed_by_dft": {"cubic_cell_side_angstrom": 10.398, "positions_angstrom": {"Al": [[5.219, 5.672, 9.45], [1.722, 0.707, 3.286], [0.301, 5.585, 4.098], [7.852, 1.847, 6.643], [1.436, 8.912, 9.097], [4.168, 8.469, 9.588], [9.781, 0.22, 8.227], [9.614, 2.381, 0.301], [10.34, 5.346, 8.165], [6.288, 4.835, 1.846], [7.603, 9.583, 2.361], [9.598, 5.23, 1.076], [4.423, 3.162, 6.639], [3.037, 6.467, 0.493], [6.541, 9.935, 5.12], [8.277, 6.704, 8.974], [5.743, 0.988, 8.076], [7.588, 3.857, 8.843]], "Hf": [[3.01, 5.537, 7.519], [0.142, 7.733, 6.009], [3.646, 0.716, 0.468], [1.244, 2.947, 5.339], [4.378, 2.231, 3.386], [3.386, 5.747, 3.829]], "Mg": [[1.846, 3.503, 2.008], [8.634, 7.092, 2.776], [4.907, 7.755, 6.624], [9.481, 0.416, 4.742], [1.365, 8.178, 3.109], [8.592, 5.256, 6.054], [5.02, 7.845, 2.044], [2.85, 0.298, 7.125], [6.577, 1.887, 0.718], [4.183, 3.34, 9.683], [6.217, 6.937, 4.323]], "O": [[1.235, 6.485, 7.447], [6.84, 2.552, 7.912], [7.01, 10.223, 0.806], [0.127, 3.702, 1.014], [4.024, 6.133, 5.811], [3.256, 5.132, 9.788], [4.297, 1.555, 7.244], [5.159, 1.577, 9.72], [3.733, 3.954, 2.704], [7.68, 8.044, 9.822], [6.512, 3.367, 2.924], [5.608, 4.297, 0.301], [1.235, 4.116, 8.359], [1.133, 9.869, 1.968], [2.515, 9.652, 3.851], [9.467, 0.99, 1.304], [4.402, 7.037, 8.307], [4.145, 9.275, 0.861], [10.328, 4.464, 5.512], [6.47, 8.291, 5.681], [4.702, 4.287, 8.001], [7.936, 5.486, 1.673], [6.977, 5.2, 4.961], [1.521, 6.84, 4.647], [9.174, 8.863, 1.877], [3.62, 9.174, 6.193], [4.316, 7.879, 3.942], [10.377, 1.79, 9.171], [5.297, 5.892, 2.877], [2.805, 1.764, 4.542], [6.867, 8.064, 2.782], [1.609, 4.391, 3.738], [2.558, 1.638, 1.992], [5.687, 9.556, 8.897], [9.673, 5.896, 9.807], [2.87, 3.917, 6.205], [5.312, 3.123, 5.108], [2.525, 2.237, 9.701], [2.304, 7.667, 9.893], [6.661, 0.536, 6.539], [0.535, 9.283, 7.589], [2.959, 9.891, 8.996], [1.528, 1.785, 7.158], [8.958, 4.213, 7.801], [0.044, 9.155, 4.716], [5.019, 0.037, 4.288], [10.356, 6.146, 2.39], [7.936, 2.802, 5.188], [7.743, 0.027, 3.902], [9.364, 0.992, 6.662], [4.809, 6.982, 0.277], [0.385, 1.631, 4.009], [9.293, 6.665, 4.707], [8.125, 0.105, 8.861], [6.937, 5.555, 8.879], [5.06, 1.351, 1.786], [9.129, 6.775, 7.409], [0.08, 9.634, 9.974], [8.035, 3.009, 10.342], [2.673, 6.717, 2.166]], "Si": [[7.152, 9.534, 9.709], [1.357, 2.52, 8.603], [3.87, 9.302, 4.591], [10.156, 9.939, 1.152], [6.767, 3.672, 4.521]]}}, "run_times": ["melt and quench on the learned potential PET-MAD-S 1.6 (with VASP's single points, to correct its pressure), 6 runs (97 to 102 atoms): 6,271 to 9,465 s each on 4 vCPUs (AMD EPYC).", "r²SCAN+rVV10 relaxation in VASP, 6 runs (97 to 102 atoms): 252 to 492 s each on 16 vCPUs (AMD EPYC, Intel Xeon).", "r²SCAN response to a field in VASP, 4 runs (97 to 102 atoms): 477 to 1,339 s each on 16 vCPUs (AMD EPYC, Intel Xeon).", "r²SCAN+rVV10 force constants in VASP, 4 runs (97 to 102 atoms): 557 to 876 s each on 16 vCPUs (AMD EPYC).", "r²SCAN+rVV10 elastic constants in VASP, 6 runs (97 to 102 atoms): 644 to 1,357 s each on 16 vCPUs (AMD EPYC, Intel Xeon).", "HSE06 levels in VASP, 4 runs (97 to 102 atoms): 94 to 210 s each on 16 vCPUs (AMD EPYC, Intel Xeon).", "r²SCAN optical spectrum in VASP, 4 runs (97 to 102 atoms): 314 to 1,259 s each on 16 vCPUs (AMD EPYC, Intel Xeon)."]}